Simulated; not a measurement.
{"formula": "MgSc2Nb3N6", "space_group": "C2/m", "property": "relaxed structure and formation energy", "method": {"name": "r²SCAN", "program": "dft", "known_error": "On compounds other than oxides and halides in our tests, it missed measured formation enthalpies by 0.06 eV per atom and volumes by 1.6% on average. Its competing phases and elements may have used any of our builds. Put on one zero, their energies agreed within 0.13 meV per atom in nine of ten, but about one magnetic run in fifty ended in another state."}, "notes": ["A learned potential took the relaxation's first steps, and DFT finished it. No distortion of lower symmetry was looked for, except any that an order of spins or orbitals brings, so the crystal may be unstable against one.", "The hull is built from a list of measured and predicted phases of these elements, in the same method. Most of those were relaxed by a learned potential and then loosely by DFT, which in a few left the potential's cell as it was.", "In our tests the cohesive energies of 22 transition metals missed by 0.4 eV per atom on average, and a compound carries its elements' errors in proportion.", "The states at the Fermi level are averaged over about 0.1 eV.", "A label such as Nb1 counts that element's sites, in the structure's order.", "The formation energy is relative to hcp Mg, hcp Sc (ferromagnetic in r²SCAN, unlike the real metal; the moments lower that metal by about 40 meV per Sc atom), bcc Nb and N₂ molecules.", "Our list of phases has no other structure of this formula, so none was compared."], "values": {"formation_energy_eV_per_atom": -1.577, "energy_above_hull_meV_per_atom": 110, "cohesive_energy_eV_per_atom": 6.39, "band_gap_eV": 0.0, "states_at_fermi_level_per_eV_per_atom": 0.26, "unenhanced_sommerfeld_coefficient_mJ_per_K2_per_mol_of_atoms": 0.61, "density_g_per_cm3": 6.14, "volume_Å3_per_atom": 10.75, "magnetic_order": "none", "dimensions_of_bonding": 3, "is_polar": false, "nearest_neighbours_Å": {"Nb–N": 2.09, "Sc–N": 2.17, "Mg–N": 2.18}, "neighbours": {"Mg": "6 N (4 at 2.18 and 2 at 2.25 Å) [MgN₆ octahedron, angles 87 to 93°]", "Sc": "6 N (1 at 2.17, 3 at 2.21 and 2 at 2.24 Å), 2 Mg at 3.04 Å, 6 Nb at 3.09 to 3.23 Å and 4 Sc (2 at 3.10 and 2 at 3.17 Å) [ScN₆ octahedron]", "Nb1": "6 N (4 at 2.24 and 2 at 2.25 Å), 6 Nb (4 at 2.95 and 2 at 3.10 Å), 2 Mg at 3.14 Å and 4 Sc at 3.16 Å [NbN₆ octahedron]", "Nb2": "6 N at 2.09 to 2.30 Å, 6 Nb (2 at 2.95, 2 at 3.10 and 2 at 3.34 Å), 4 Sc (1 at 3.09, 1 at 3.18 and 2 at 3.23 Å) and 2 Mg at 3.12 Å [NbN₆ octahedron, angles 84 to 98°]", "N1": "3 Nb (2 at 2.21 and 1 at 2.30 Å), 2 Sc at 2.24 Å and 1 Mg at 2.25 Å", "N2": "3 Nb (2 at 2.17 and 1 at 2.25 Å) and 3 Sc at 2.21 Å", "N3": "3 Nb (1 at 2.09 and 2 at 2.24 Å), 1 Sc at 2.17 Å and 2 Mg at 2.18 Å"}, "shortest_distances_of_other_pairs_Å": {"Mg–Mg": 3.1}, "lowest_mixture_of_other_formulas": [{"formula": "ScNbN2", "space_group": "P6_3/mmc", "share_of_atoms": 0.667, "formation_energy_eV_per_atom": -1.874, "structure_is_by_analogy": true}, {"formula": "MgNb2N3", "space_group": "P6_3/mcm", "share_of_atoms": 0.167, "formation_energy_eV_per_atom": -1.381, "structure_is_from": "our own calculations"}, {"formula": "Mg2NbN3", "space_group": "C2/c", "share_of_atoms": 0.167, "formation_energy_eV_per_atom": -1.241, "structure_is_from": "the Materials Project"}], "energy_above_that_mixture_meV_per_atom": 110}, "structure": {"cell": {"a": 13.756, "b": 3.101, "c": 6.273, "beta": 105.4}, "sites": [["Mg", "2a", 0, 0, 0], ["Sc", "4i", 0.3363, 0, 0.6736], ["Nb", "2c", 0, 0, 0.5], ["Nb", "4i", 0.3428, 0, 0.1846], ["N", "4i", 0.1694, 0, 0.0717], ["N", "4i", 0.1694, 0, 0.5816], ["N", "4i", 0.4998, 0, 0.2432]], "relaxed_in": "r²SCAN", "before_relaxation": {"source": "a calculated one from the Alexandria database", "space_group": "C2/m", "cell": {"a": 13.828, "b": 3.115, "c": 6.338, "beta": 105.32}, "sites": [["Mg", "2a", 0, 0, 0], ["Sc", "4i", 0.3361, 0, 0.6731], ["Nb", "2c", 0, 0, 0.5], ["Nb", "4i", 0.3416, 0, 0.1827], ["N", "4i", 0.1689, 0, 0.0738], ["N", "4i", 0.1688, 0, 0.58], ["N", "4i", 0.4998, 0, 0.2427]]}}, "notes_on_the_results": {"notes": ["Through its 6 N, Mg shares edges with 2 Mg, 4 Sc and 6 Nb, and corners with 6 Nb. Through its 6 N, Sc shares edges with 2 Mg, 4 Sc and 6 Nb, and corners with 6 Nb. Through its 6 N, Nb1 shares edges with 2 Mg, 4 Sc and 6 Nb, and corners with 4 Mg and 2 Sc. Through its 6 N, Nb2 shares edges with 2 Mg, 4 Sc and 6 Nb, and corners with 1 Mg and 5 Sc.", "No lower state came from starting with parallel or opposed spins. The first, coarse run had moments, which died in the relaxation."]}, "run_times": {"relaxation_and_ground_state": ["The learned potential PET-MAD, first guess at the structure, which DFT may not use (12 atoms): 10 s on 4 vCPUs (AMD EPYC).", "r²SCAN single point, 4 runs (12 atoms): from 9 s (288 k-points, light settings) to 14 s (80 k-points, spin-polarised) on 4 vCPUs (AMD EPYC), summing to 41 s.", "r²SCAN single point, 8 runs: from 8 s (12 atoms, 288 k-points, spin-polarised, light settings) to 21 s (24 atoms, 144 k-points, spin-polarised, light settings) on 16 vCPUs (AMD EPYC), summing to 1.8 min.", "r²SCAN relaxation, 2 runs (12 atoms, 288 k-points, spin-polarised, 7 steps): 18 to 19 s each on 16 vCPUs (AMD EPYC).", "r²SCAN single point with band energies (12 atoms, 405 k-points, bands at 463 k-points): 11 s on 16 vCPUs (AMD EPYC).", "Together these used 45 vCPU-minutes."]}}